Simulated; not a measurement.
{"formula": "GeO2", "space_group": "P4_2/mnm", "property": "pair of antisites", "of": {"defect": "Ge and O on each other's sites", "ends_as": "another defect, in which an exchanged atom lies far from the site that it was given", "charge": 0}, "method": {"name": "r²SCAN supercell, relaxed in a fixed cell", "program": "dft", "known_error": "It wasn't checked against measurement; in seven tests a larger cell changed it by up to 0.34 eV, and may change it by more where the two atoms aren't neighbours or leave their sites."}, "notes": ["Two nearby atoms of unlike elements, from among Ge and O, were exchanged in a supercell of 96 atoms that repeats every 10.5 Å, and all atoms were relaxed in the fixed cell.", "Only the neutral defect was calculated, though in a crystal with a gap a charged one may cost less.", "The remaining notes are on the crystal's structure and ground state.", "The gap in r²SCAN is typically 20 to 30% too narrow, by our tests."], "caution": "Some of these results are doubtful; see the notes after them.", "values": {"energy_to_exchange_two_nearby_atoms_eV": 15.89}, "structure": {"cell": {"a": 4.411, "c": 2.87}, "sites": [["Ge", "2a", 0, 0, 0], ["O", "4f", 0.306, 0.306, 0]], "relaxed_in": "r²SCAN", "starting_structure": "a measured one from the Crystallography Open Database"}, "ground_state": {"method": "r²SCAN", "program": "dft", "energy_above_hull_meV_per_atom": 0, "magnetic_order": "none"}, "notes_on_the_results": {"notes": ["The cheapest pair that stays exchanged is Ge–O (3.45 Å), whose exchange takes 15.89 eV.", "The exchanged O ends 1.0 Å and the exchanged Ge ends 1.3 Å from the site that it was given, so the energy is that of what the swap turns into, and not of a plain pair of antisites. The distances that shorten by 0.4 Å or more, to under 3.6 Å, are 2 Ge–O from 2.68 to 1.80 Å, 1 Ge–O from 3.20 to 1.86 Å, 1 Ge–O from 3.43 to 1.89 Å, 1 O–O from 1.88 to 1.45 Å, 1 Ge–O from 2.68 to 2.06 Å, 1 Ge–Ge from 3.93 to 2.78 Å and 19 more, which may include new bonds. Besides, 2 O and 3 Ge move by 0.7 to 1.3 Å.", "The crystal's gap in r²SCAN is 2.51 eV, and the swap leaves 2.0 electrons in it, about 1.6 eV above the valence band. Further filled levels lie up to about 0.3 eV above the valence band.", "A learned potential (PET-OMat) gave DFT its first guess. It also pushed the atoms around this pair to look for other minima, and the lowest that it reached in that way led DFT to the form that counts. Ge–O (1.91 Å) and Ge–O (1.88 Å) don't count, since on relaxing one of the two atoms goes back to its own site. Ge–O (3.35 Å) doesn't count, since in that potential one of the two atoms goes back to its own site."]}, "run_times": {"this_property": ["The learned potential PET-OMat, relaxations of a supercell with an antisite pair, 2 runs (96 atoms, 2 defect positions): 53 to 86 s each on 16 vCPUs.", "r²SCAN relaxation in a fixed cell, 4 runs (96 atoms, 2×2×2 k-mesh): from 5.3 min (6 steps) to 14 min (15 steps) on 16 vCPUs (AMD EPYC), summing to 33 min.", "r²SCAN single point, 7 runs (96 atoms): from 49 s to 3.4 min (both of those: 2×2×2 k-mesh, spin-polarised) on 16 vCPUs, summing to 13 min.", "r²SCAN single point, 2 runs (6 atoms): 1 s (128 k-points) and 2 s (432 k-points) on 4 vCPUs (AMD EPYC).", "Together these used 13 vCPU-hours.", "Its runs, timed or not, include those on the perfect crystal."]}}